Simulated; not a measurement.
{"formula": "Co5Ga4Al", "space_group": "P4/mmm", "property": "electric field gradients and quadrupole couplings", "method": {"name": "r²SCAN", "program": "dft", "known_error": "In our tests on 74 crystals, none a known magnet or with a U, 83 quadrupole couplings lay typically 10% from the measured ones, but small ones can be far off, and in four salts with nearly degenerate d orbitals Fe's Mössbauer splittings were mostly 1.6 to 3 times too large."}, "notes": ["The gradients are for atoms at rest. Vzz is the tensor's principal value of largest size. A coupling is the size of eQVzz/h, for the isotope's tabulated quadrupole moment Q (Stone, IAEA, INDC(NDS)-0833, 2021). A site's number counts its element's sites in the structure's order.", "The gradients are those of the magnetic state, whose order, uneven filling of the orbitals or slight distortion can give a site a gradient or an asymmetry that the structure's symmetry forbids. Where it makes a site's atoms differ, the largest is given. An NQR line leaves out the hyperfine field of that order, which would split it.", "The remaining notes are on the crystal's structure and ground state.", "r²SCAN can give a metal moments that are too large, or that the real one lacks, and can choose the wrong order."], "values": {"sites": {"Co1": {"Vzz_1e21_V_per_m2": -1.37, "asymmetry": 0.0, "isotope": "59Co", "quadrupole_coupling_size_MHz": 13.9, "highest_NQR_line_MHz": 2.98}, "Co2": {"Vzz_1e21_V_per_m2": -1.47, "asymmetry": 0.0, "isotope": "59Co", "quadrupole_coupling_size_MHz": 15.0, "highest_NQR_line_MHz": 3.2}, "Co3": {"Vzz_1e21_V_per_m2": -1.29, "asymmetry": 0.0, "isotope": "59Co", "quadrupole_coupling_size_MHz": 13.1, "highest_NQR_line_MHz": 2.81}, "Ga1": {"Vzz_1e21_V_per_m2": 0.73, "asymmetry": 0.0, "isotope": "69Ga", "quadrupole_coupling_size_MHz": 3.03, "highest_NQR_line_MHz": 1.52}, "Ga2": {"Vzz_1e21_V_per_m2": 0.13, "asymmetry": 0.0, "isotope": "69Ga", "quadrupole_coupling_size_MHz": 0.531, "highest_NQR_line_MHz": 0.266}, "Al": {"Vzz_1e21_V_per_m2": 0.58, "asymmetry": 0.0, "Vzz_axis": "along c", "isotope": "27Al", "quadrupole_coupling_size_MHz": 2.04, "highest_NQR_line_MHz": 0.612}}}, "structure": {"cell": {"a": 2.877, "c": 13.994}, "sites": [["Co", "1a", 0, 0, 0], ["Co", "2g", 0, 0, 0.2005], ["Co", "2g", 0, 0, 0.4001], ["Ga", "2h", 0.5, 0.5, 0.1003], ["Ga", "2h", 0.5, 0.5, 0.3012], ["Al", "1d", 0.5, 0.5, 0.5]], "relaxed_in": "r²SCAN", "starting_structure": "a calculated one from the Alexandria database"}, "ground_state": {"method": "r²SCAN", "program": "dft", "energy_above_hull_meV_per_atom": 0, "magnetic_order": "antiferromagnetic"}, "notes_on_the_results": {"notes": ["By Löwdin's projections, Al's p orbital along the axis of Vzz holds 0.77 electrons, and the two across it 0.81 each on average. These counts move charge from anions to cations, so they compare only between sites with like neighbours, and to about 0.03 electron. In our tests an imbalance of under 0.2 electron followed the gradient poorly.", "At Co1, Co2, Co3, Ga1 and Ga2, a coarser mesh of k-points may change the gradient by up to a quarter, or by 0.04 × 10²¹ V/m² where it is small."]}, "run_times": {"this_property": ["r²SCAN single point with electric field gradients, 2 runs (20 atoms, spin-polarised): 33 s (392 k-points) and 79 s (968 k-points) on 16 vCPUs (AMD EPYC).", "r²SCAN single point (20 atoms, 392 k-points, spin-polarised): 52 s on 16 vCPUs (AMD EPYC).", "Together these used 44 vCPU-minutes."]}}